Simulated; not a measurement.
{"formula": "C8H9N3S", "space_group": "P2_1", "property": "band gap", "method": {"name": "HSE06, without phonons or spin–orbit coupling, but for the values that name the coupling", "program": "dft", "known_error": "In our tests on crystals of molecules or rare-gas atoms, HSE06's gap was 2 to 4.6 eV narrower than our G₀W₀'s and 3.8 narrower than one measured band gap, though 0.3 above one edge of absorption."}, "notes": ["HSE06's band edges were sought on its k-mesh, at points where the ground state's bands lie at or near their edges, and where its own levels pointed to a narrower gap. So a place that symmetry doesn't fix is usually taken from those bands, and is only rough.", "Coordinates of k are in the reciprocal axes of the conventional cell."], "values": {"band_gap_eV": 4.43, "gap_type": "indirect", "valence_top_at": "zone-boundary point k = (0, 0, 0.5)", "conduction_bottom_at": "near k = (0.27, 0.38, −0.25)", "least_direct_gap_eV": 4.47, "least_direct_gap_at": "zone-boundary point k = (0, 0, 0.5)", "band_gap_with_spin_orbit_eV": 4.43}, "structure": {"cell": {"a": 3.831, "b": 7.248, "c": 13.902, "beta": 92.13}, "sites": [["C", "2a", 0.0228, 0, 0.1353], ["C", "2a", 0.0583, 0.0703, 0.228], ["C", "2a", 0.0584, 0.7488, 0.7488], ["C", "2a", 0.1314, 0.6125, 0.935], ["C", "2a", 0.149, 0.1667, 0.3948], ["C", "2a", 0.2172, 0.8609, 0.82], ["C", "2a", 0.2502, 0.7888, 0.9126], ["C", "2a", 0.3484, 0.0492, 0.7955], ["H", "2a", 0.1151, 0.8631, 0.1182], ["H", "2a", 0.1579, 0.5619, 1.0083], ["H", "2a", 0.1536, 0.1285, 0.7535], ["H", "2a", 0.2769, 0.305, 0.5152], ["H", "2a", 0.3115, 0.5952, 0.4528], ["H", "2a", 0.3747, 0.8724, 0.9687], ["H", "2a", 0.3442, 0.9775, 0.5863], ["H", "2a", 0.4189, 0.127, 0.8606], ["H", "2a", 0.421, 0.5397, 0.2484], ["N", "2a", 0.0032, 0.8, 0.6537], ["N", "2a", 0.2239, 0.1741, 0.4913], ["N", "2a", 0.4541, 0.0367, 0.528], ["S", "2a", 0.2437, 0.9658, 0.3305]], "relaxed_in": "r²SCAN+rVV10", "starting_structure": "a measured one from the Crystallography Open Database"}, "ground_state": {"method": "r²SCAN+rVV10", "program": "dft", "energy_above_hull_meV_per_atom": 202, "band_gap_eV": 3.71, "magnetic_order": "none"}, "notes_on_the_results": {"notes": ["Spin–orbit coupling doesn't change the gap in r²SCAN on this structure, and so is taken not to change HSE06's."]}, "run_times": {"this_property": ["HSE06 single point with band energies (42 atoms, 20 k-points, bands at 7 k-points): 22 s on 16 vCPUs (AMD EPYC).", "r²SCAN single point (42 atoms, 24 k-points): 10 s on 4 vCPUs (AMD EPYC).", "r²SCAN single point (42 atoms, 112 k-points): 10 s on 16 vCPUs (AMD EPYC).", "r²SCAN single point with band energies, 2 runs (42 atoms, 24 k-points): 10 s (bands at 20 k-points) and 18 s (bands at 47 k-points) on 16 vCPUs (Intel Xeon).", "r²SCAN+SOC single point with band energies (42 atoms, 24 k-points, with a search for the band edges over many further k-points): 3.5 min on 16 vCPUs (Intel Xeon).", "Together these used 73 vCPU-minutes.", "Of these, the runs added for a study of the band edges with spin–orbit coupling (methods run: r²SCAN, r²SCAN+SOC) used 68 vCPU-minutes.", "A calculation may also rest on runs that weren't added for it."]}}